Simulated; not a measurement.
{"formula": "Gd2W2O9", "space_group": "P-1", "property": "Mössbauer parameters", "of": {"nucleus": "155Gd"}, "method": {"name": "r²SCAN", "program": "dft", "known_error": "In our tests its isomer shifts missed 17 measured ones by 0.02 mm/s on average, of a range of 0.7."}, "notes": ["The parameters are for atoms at rest. Velocities are for the γ ray of 86.5 keV. The coupling is eQVzz, for the ground level's tabulated quadrupole moment Q of +1270 mb (Stone, IAEA, INDC(NDS)-0833, 2021). A site's number counts its element's sites in the structure's order.", "The isomer shift is against a source in SmPd₃, from the density at the nucleus by a straight line that is fitted to the measured shifts of 17 sites. Thirteen of those sites are in closely related silicides, and none is in an oxide. In our tests on three metals, Vzz was 0.4 to 1.6 times the measured one.", "Spin–orbit coupling is left out, which can move the gradients at and beside Gd and W. In our tests it moved some heavy elements' by next to nothing, and Bi's in Bi₂Se₃ by over half.", "The gradients are those of the magnetic state, whose order, uneven filling of the orbitals or slight distortion can give a site a gradient or an asymmetry that the structure's symmetry forbids.", "The remaining notes are on the crystal's structure and ground state.", "In a wide-gap oxide of Ti, V, Nb, Ta, Mo or W, the gap in r²SCAN is typically 0 to 15% below the measured edge of absorption, by our tests.", "r²SCAN can choose the wrong magnetic order, or give one to a crystal that really has none."], "caution": "The crystal's structure or ground state is in some doubt; see the notes after the results.", "structure": {"cell": {"a": 6.753, "b": 7.064, "c": 7.338, "alpha": 71, "beta": 84.47, "gamma": 82.85}, "sites": [["Gd", "2i", 0.1161, 0.283, 0.3842], ["Gd", "2i", 0.3503, 0.7382, 0.8437], ["W", "2i", 0.2262, 0.2657, 0.945], ["W", "2i", 0.3421, 0.7939, 0.3635], ["O", "2i", 0.0017, 0.7591, 0.9049], ["O", "2i", 0.1399, 0.6444, 0.3722], ["O", "2i", 0.1706, 0.4888, 0.7476], ["O", "2i", 0.184, 0.9085, 0.5404], ["O", "2i", 0.2339, 0.0611, 0.8499], ["O", "2i", 0.3157, 0.4285, 0.0892], ["O", "2i", 0.3519, 0.0662, 0.2165], ["O", "2i", 0.4633, 0.3007, 0.4689], ["O", "2i", 0.4694, 0.738, 0.1432]], "relaxed_in": "r²SCAN", "starting_structure": "a calculated one from the Materials Project"}, "values": {"sites": {"Gd1": {"isomer_shift_mm_per_s": 0.67, "quadrupole_coupling_mm_per_s": 4.44, "Vzz_1e21_V_per_m2": 10.1, "asymmetry": 0.78, "Vzz_axis": "at 59° to its shortest bond (to O)"}, "Gd2": {"isomer_shift_mm_per_s": 0.61, "quadrupole_coupling_mm_per_s": -6.81, "Vzz_1e21_V_per_m2": -15.5, "asymmetry": 0.6, "Vzz_axis": "at 50° to its shortest bond (to O)"}}, "mean_isomer_shift_mm_per_s": 0.64}, "ground_state": {"method": "r²SCAN", "program": "dft", "energy_above_hull_meV_per_atom": 22, "magnetic_order": "antiferromagnetic", "kind_of_order_is_decided_in_this_method": false}, "notes_on_the_results": {"notes": ["No hyperfine field is given, since in our tests at Eu and Gd its contact part was 3 to 8 times the whole measured field.", "The remaining notes are on the crystal's structure and ground state.", "The crystal lies 22 meV per atom above another structure of this formula, one from the Materials Project in space group P2_1/c.", "The magnetic order is undecided, since the lowest states are too close to rank with confidence."]}, "run_times": {"this_property": ["r²SCAN single point with electric field gradients (26 atoms, 120 k-points, spin-polarised): 6.2 min on 16 vCPUs (Intel Xeon)."]}}